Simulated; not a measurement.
{"formula": "WB3", "space_group": "P6_3/mmc", "property": "surface energy and work function", "of": {"face": "(0 0 0 1)", "terminations": ["half a plane of W, with 3 B at 1.58 Å beneath it as cut", "half a plane of W, with 3 B at 1.57 Å beneath it as cut"]}, "method": {"name": "r²SCAN on a slab", "program": "dft", "known_error": "In our r²SCAN tests, work functions were 0.2 eV too low on average and up to 0.7 (37 faces of 16 crystals), and five elements' mean surface energies within 21% of measurement; compounds' are untested."}, "notes": ["The surface stress is rough: in our test on one face of a metal, it went from 0.8 to 1.9 N/m with the mesh and the thickness.", "The cut leaves half of one plane on each side, and a face that ends in a whole plane can have very different values.", "The cut breaks 51.6 W–B (2.33 to 2.34 Å) and 17.2 W–W (2.99 to 3.15 Å) bonds per nm², for the two new faces together.", "The slab's two sides differ, so its energy and stress are their means, and any pair of numbers is in the order of the terminations.", "The slab is bare and stoichiometric. A learned potential (PET-OMat) chose its cut and starting positions, from which r²SCAN relaxed it, with its middle held. A reconstruction may have been missed, and no other thickness was tried.", "The values leave out spin–orbit coupling."], "values": {"mean_surface_energy_J_per_m2": 4.08, "work_function_eV": [2.89, 3.39], "mean_tensile_surface_stress_averaged_over_directions_N_per_m": -0.7, "outer_atoms_move_out_from_slab_middle_A": [{"W": -0.36}, {"W": -0.25}]}, "structure": {"cell": {"a": 5.181, "c": 6.299}, "sites": [["W", "2b", 0, 0, 0.25], ["W", "2c", "1/3", "2/3", 0.25], ["B", "12i", 0.3347, 0, 0]], "relaxed_in": "r²SCAN", "starting_structure": "a calculated one from the Open Quantum Materials Database", "slab": {"atoms": 32, "thickness_A": 12.6, "surface_cell": {"a": 5.18, "b": 5.18, "gamma": 120.0}}}, "ground_state": {"method": "r²SCAN", "program": "dft", "energy_above_hull_meV_per_atom": 11, "magnetic_order": "none"}, "notes_on_the_results": {"notes": ["Another cut of this face gives 4.13 J/m², as the mean of its two sides.", "Another cut of this face gives 3.91 J/m².", "The remaining notes are on the crystal's structure and ground state.", "The crystal lies 11 meV per atom above another structure of this formula, one built by analogy with a form of MoB₃, in space group R-3m."]}, "run_times": {"this_property": ["The learned potential PET-OMat, first guess at the structure, which DFT may not use (16 atoms): 8 s on 4 vCPUs (AMD EPYC).", "The learned potential PET-OMat, screening and relaxations of candidate slabs, 4 runs: from 43 s (at most 112 atoms, 1 face) to 5.2 min (at most 112 atoms, 12 faces) on 16 vCPUs, summing to 9.3 min.", "r²SCAN relaxation in a fixed cell, 5 runs (cell with vacuum): from 10 s (32 atoms, 49 k-points, 5 steps) to 74 s (64 atoms, 35 k-points, 8 steps) on 16 vCPUs, summing to 3.0 min.", "r²SCAN single point, 9 runs: from 4 s (16 atoms, 11×11×11 k-mesh) to 55 s (96 atoms, 49 k-points, cell with vacuum) on 16 vCPUs, summing to 4.1 min.", "Together these used 4.4 vCPU-hours.", "These runs were for 5 cuts of its faces together."]}}